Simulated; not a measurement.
{"formula": "ScAl7N8", "space_group": "Cm", "property": "point defect", "of": {"defect": "O on N's site", "site": ["N", "2a", 0.762, 0, 0.6476]}, "method": {"name": "HSE06 supercell at one k-point, with the atoms relaxed from where r²SCAN left them after a search in PBEsol, and corrected for its size, with r²SCAN's changes of energy in a larger supercell of 128 atoms", "program": "VASP 6.6.1, with our DFT code for the band gap and the permittivities, and pydefect 0.10.1 for the correction", "known_error": "Twenty donors' levels were 0.13 eV from measured ones on average, but the eight deeper than 0.1 eV were 0.3 off and the worst 1.2; those tests had no larger supercell and no relaxation in the hybrid."}, "notes": ["Only the nearest neighbours are listed, so longer bonds may be left out. An element's sites are numbered in the order in which the structure lists them.", "The remaining notes are on the crystal's structure and ground state.", "The gap in r²SCAN is typically 20 to 30% too narrow, by our tests."], "caution": "Some of these results are doubtful; see the notes after them.", "values": {"host_band_gap_eV": 5.38, "stable_charges": null, "transition_levels": [{"charges": "+1/0", "above_valence_band_eV": null, "below_conduction_band_eV": null}, {"charges": "0/-1", "above_valence_band_eV": null, "below_conduction_band_eV": null}]}, "structure": {"cell": {"a": 10.037, "b": 6.321, "c": 7.426, "beta": 132.42}, "sites": [["Sc", "2a", 0, 0, 0], ["Al", "2a", 0.0914, 0, 0.6677], ["Al", "2a", 0.5068, 0, 0.0055], ["Al", "2a", 0.5827, 0, 0.6645], ["Al", "4b", 0.2544, 0.253, 0.5017], ["Al", "4b", 0.3413, 0.2476, 0.1728], ["N", "2a", 0.2063, 0, 1.0004], ["N", "2a", 0.2828, 0, 0.6683], ["N", "2a", 0.7004, 0, 0.0034], ["N", "2a", 0.762, 0, 0.6476], ["N", "4b", 0.0329, 0.2643, 0.1804], ["N", "4b", 0.4455, 0.2523, 0.5033]], "relaxed_in": "r²SCAN", "starting_structure": "an ordered model of a disordered alloy, made by putting other elements into a structure from the Materials Project or the Crystallography Open Database and relaxing it with the learned potential PET-OMat"}, "ground_state": {"method": "r²SCAN", "program": "our DFT code", "energy_above_hull_meV_per_atom": 84, "magnetic_order": "none"}, "notes_on_the_results": {"notes": ["Charges from +1 to −3 were calculated, in a supercell of 64 atoms whose images lie 9.8 Å apart. There, at one mean-value k-point, away from Γ, VASP relaxed 74 defect structures with PBEsol, and then, with r²SCAN, the best at each charge that the defect held. A relaxation stops, often at its first step in the second functional, once it is predicted to gain under 4 meV more in the first or 8 meV in the second, and that gain is counted. One that runs out of steps may have up to 50 meV left. The size correction (after Kumagai and Oba) uses a static permittivity of 8.4 to 10.0 by axis. Each of three sites of N had its own search through the charges. The numbers here are for the site N4, on which the defect costs least in r²SCAN, to within 0.05 eV, at a charge of 0. Of the six sites that N has, only three were calculated.", "VASP then relaxed the perfect cell and six of the defect's structures in HSE06, on the same lattice. The perfect cell's atoms moved by up to 0.01 Å, which gained 0.00 eV, and the defect's structures were given the same moves beforehand. The valence-band top is the perfect cell's highest level, moved by r²SCAN's step from its k-point to the true top. The gap of 5.38 eV is HSE06's by our DFT code on r²SCAN's structure, plus the 0.03 eV by which relaxing widened it at the cell's k-point.", "With r²SCAN, VASP also relaxed the states that are stable or nearly so in a larger supercell, of 128 atoms whose images lie 11.9 Å apart, and corrected them likewise. That changed their energies by +0.01 eV at +1, 0.00 eV at 0, +0.13 eV at −1 and +0.24 eV at −2. HSE06 wasn't run in that cell, and its energies at those charges are given the same changes.", "As the Fermi level rises through the gap, the defect's charge seems to go from +1 to 0, then −1. (+1/0) isn't settled: at a charge of 0, the study in r²SCAN, with self-interaction taken out, traps its electron, and the hybrid binds it less than that study does, and by under 0.6 eV if at all, starting from a structure from that study. Whatever that state's energy, the charges +1 and −1 cross 4.92 eV above the valence-band top and 0.45 eV below the conduction-band bottom, so the donor level is at least that deep. (0/−1) isn't settled: at a charge of 0, the study in r²SCAN, with self-interaction taken out, traps its electron, and the hybrid binds it less than that study does, and by under 0.6 eV if at all, starting from a structure from that study. The charge of −1 may not be stable at all, since the state at a charge of 0 may lie lower.", "Counting from the valence-band top, the study from r²SCAN's energies, in HSE06's gap of 5.35 eV on r²SCAN's structure, has (+1/0) at 4.43 eV. That study's energy at a charge of 0 isn't plain r²SCAN's, whose self-interaction tends to spread a carrier. The trapped electron's energy is taken from its orbital, as calculated in the same structure without that carrier. Not all of that study's levels are settled.", "At a charge of +1, it has 3 Al at 1.92 to 1.95 Å and 1 Sc at 2.08 Å, where N had 3 Al at 1.88 Å and 1 Sc at 2.02 Å. At a charge of −1, it has 2 Al at 1.75 to 1.78 Å and 1 Sc at 2.02 Å, where N had 3 Al at 1.88 Å and 1 Sc at 2.02 Å, and lies 1.0 Å off the site.", "At a charge of −3 it can rearrange, but the best such structure that was found misses being stable by 0.26 eV where it comes nearest: it has 3 Al at 1.79 to 1.97 Å and 1 Sc at 2.13 Å, where N had 3 Al at 1.88 Å and 1 Sc at 2.02 Å, and lies 1.5 Å off the site.", "The defect's own relaxation in HSE06 gained 0.00 eV at +1, 0.01 eV at −1, 0.01 eV at −2 and 0.01 eV at −3. With self-interaction taken out, the study in r²SCAN traps an electron 0.92 eV from the conduction-band bottom, at a charge of 0. Methods can differ by half an eV or more on such a carrier, even on one structure.", "The levels on the other sites are only for information, and are from r²SCAN's energies in the first supercell, counted from HSE06's valence-band top. On N5 it costs 0.03 eV more in mid-gap, and has (+1/0) at 4.39 eV; (0/−1) unsettled at 5.17 eV. On N3 it costs 0.51 eV more in mid-gap, and has (+1/−1) unsettled at 4.76 eV. So a lower state on another site may have been missed.", "These further numbers aren't settled. A state at a charge of 0 isn't counted, since a carrier is bound less than in r²SCAN with its self-interaction taken out. If it is counted, then by HSE06's own states, at +1, 0, −1, −2 and −3, (+1/0) lies 0.57 eV below the conduction-band bottom, and (0/−1) lies 0.33 eV below the conduction-band bottom.", "No starting structure put a second electron into the first one's distortion, so a state with two may lie lower than any here, which would deepen its level or add one.", "HSE06 often makes so wide a gap too narrow, by a few tenths of an eV or, in the widest, by over 2 eV, so levels may lie further from one edge or both than is given, and one just inside the true gap may be missed."]}, "run_times": {"this_property": ["Our DFT code, r²SCAN single point (16 atoms, 63 k-points): 8 s on 4 vCPUs (AMD EPYC).", "Our DFT code, HSE06 single point with band energies (16 atoms, 32 k-points, bands at 3 k-points): 47 s on 16 vCPUs (AMD EPYC).", "Our DFT code, r²SCAN single point with band energies (16 atoms, 108 k-points, bands at 4 k-points): 12 s on 4 vCPUs (AMD EPYC).", "Our DFT code, r²SCAN DFPT Γ-point phonons, permittivity and Born charges with their ground state (16 atoms, 63 k-points, 63-point k-mesh for the density and further k-points of its own for the field's response): 95 s on 16 vCPUs (Intel Xeon).", "pydefect, finite-size charge corrections, 97 runs: 1 to 3 s each on 4 vCPUs, summing to 3.6 min.", "Its runs, timed or not, include those on the perfect crystal, and the semilocal search for the defect's structures."]}}